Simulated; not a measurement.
{"formula": "Ga3AlO6", "space_group": "R-3", "property": "band gap", "method": {"name": "HSE06, without phonons or spin–orbit coupling, but for the values that name the coupling", "program": "dft"}, "notes": ["HSE06's band edges were sought on its k-mesh, at points where the ground state's bands lie at or near their edges, and where its own levels pointed to a narrower gap. So a place that symmetry doesn't fix is usually taken from those bands, and is only rough.", "Coordinates of k are in the reciprocal axes of the conventional cell."], "values": {"band_gap_eV": 5.28, "gap_type": "indirect", "valence_top_at": "near k = (0.15, 0.15, 0)", "conduction_bottom_at": "Γ", "least_direct_gap_eV": 5.42, "least_direct_gap_at": "Γ", "band_gap_with_spin_orbit_eV": 5.28}, "measured": ["Measured on Al0.5Ga1.5O3 (alloy, monoclinic beta, C2/m): band gap 5.15 eV (film, XPS energy loss onset)."], "structure": {"cell": {"a": 4.929, "c": 26.675}, "sites": [["Ga", "6c", 0, 0, 0.0737], ["Ga", "6c", 0, 0, 0.1784], ["Ga", "6c", 0, 0, 0.3213], ["Al", "6c", 0, 0, 0.4258], ["O", "18f", 0.001, 0.2994, 0.3759], ["O", "18f", 0.0109, 0.6955, 0.1246]], "relaxed_in": "r²SCAN", "starting_structure": "an ordered model of a disordered alloy, made by putting other elements into a structure from the Materials Project or the Crystallography Open Database and relaxing it with the learned potential PET-OMat"}, "ground_state": {"method": "r²SCAN", "program": "dft", "energy_above_hull_meV_per_atom": 21, "band_gap_eV": 4.21, "magnetic_order": "none"}, "notes_on_the_results": {"notes": ["Spin–orbit coupling doesn't change the gap in r²SCAN on this structure, and so is taken not to change HSE06's."], "on_the_method": {"known_error": "In our tests on crystals other than halides to which it gave 4 to 6 eV, HSE06 missed 14 measured band gaps by 0.4 eV on average, nearly always too narrow, and 28 edges of absorption by as much, either way."}}, "run_times": {"this_property": ["HSE06 single point with band energies (20 atoms, 32 k-points, bands at 2 k-points): 15 s on 16 vCPUs (AMD EPYC).", "r²SCAN+SOC single point with band energies (20 atoms, 50 k-points, with a search for the band edges over many further k-points): 12 s on 16 vCPUs (AMD EPYC).", "Together these used 7.2 vCPU-minutes.", "Of these, the runs added for a study of the band edges with spin–orbit coupling (methods run: r²SCAN+SOC) used 3.2 vCPU-minutes.", "A calculation may also rest on runs that weren't added for it."]}}